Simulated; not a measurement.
{"formula": "Fe", "space_group": "P6_3/mmc", "property": "electric field gradients and quadrupole couplings", "method": {"name": "r²SCAN", "program": "dft", "known_error": "In our tests on 74 crystals, none a known magnet or with a U, 83 quadrupole couplings lay typically 10% from the measured ones, but small ones can be far off, and in four salts with nearly degenerate d orbitals Fe's Mössbauer splittings were mostly 1.6 to 3 times too large."}, "notes": ["The gradients are for atoms at rest. Vzz is the tensor's principal value of largest size. A site's number counts its element's sites in the structure's order.", "The gradients are those of the magnetic state, whose order, uneven filling of the orbitals or slight distortion can give a site a gradient or an asymmetry that the structure's symmetry forbids. Where it makes a site's atoms differ, the largest is given.", "The remaining notes are on the crystal's structure and ground state.", "A crystal with this formula and space group has been made, but this one began from another, predicted structure, and needn't have the same arrangement of atoms.", "r²SCAN can give a metal moments that are too large, or that the real one lacks, and can choose the wrong order."], "caution": "The crystal's structure or ground state is in some doubt; see the notes after the results.", "values": {"sites": {"Fe1": {"Vzz_1e21_V_per_m2": -1.28, "asymmetry": 0.0, "Vzz_axis": "along c"}, "Fe2": {"Vzz_1e21_V_per_m2": 1.08, "asymmetry": 0.0, "Vzz_axis": "along c"}}}, "structure": {"cell": {"a": 2.564, "c": 8.562}, "sites": [["Fe", "2a", 0, 0, 0], ["Fe", "2c", "1/3", "2/3", 0.25]], "relaxed_in": "r²SCAN", "starting_structure": "a calculated one from the Alexandria database"}, "ground_state": {"method": "r²SCAN", "program": "dft", "energy_above_hull_meV_per_atom": 131, "magnetic_order": "ferromagnetic"}, "notes_on_the_results": {"notes": ["By Löwdin's projections, Fe1's d orbitals hold 6.73 electrons, and dxy + dx²−y² − (dxz + dyz)/2 − dz² is −0.06, with z along the axis of Vzz; Fe2's d orbitals hold 6.73 electrons, and dxy + dx²−y² − (dxz + dyz)/2 − dz² is +0.04, with z along the axis of Vzz. These counts move charge from anions to cations, so they compare only between sites with like neighbours, and to about 0.03 electron. A positive imbalance makes Vzz more positive, but uneven p orbitals, which aren't counted, often outweigh it.", "The remaining notes are on the crystal's structure and ground state.", "Another structure of this formula, a measured one (COD 9006587) in space group Im-3m, lies 131 meV per atom below the crystal."]}, "run_times": {"this_property": ["r²SCAN single point with electric field gradients, 2 runs (4 atoms, spin-polarised): 23 s (10,240 k-points) and 48 s (24,037 k-points) on 16 vCPUs (AMD EPYC).", "r²SCAN single point (4 atoms, 5,408 k-points, spin-polarised): 70 s on 4 vCPUs (AMD EPYC).", "Together these used 24 vCPU-minutes."]}}